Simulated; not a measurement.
{"formula": "InAl2Sb3", "space_group": "Cc", "property": "point defect", "of": {"defect": "Sn on In's site"}, "method": {"name": "r²SCAN+rVV10 supercell at one k-point, searched from several starting structures in PBEsol, corrected for its size, and set against HSE06's band edges", "program": "VASP 6.6.1, with our DFT code for the band edges and the permittivity, and pydefect 0.10.1 for the correction", "known_error": "Twenty donors' levels were 0.15 eV from measured ones on average, but the seven deeper than 0.1 eV were 0.4 off and the worst 1.4; formation energies were 0.5 eV off for Schottky and Frenkel pairs, nearly all in halides, and a like calculation of neutral oxygen vacancies was 0.8 eV off."}, "notes": ["Charges from +1 to −1 were calculated, in a supercell of 48 atoms whose images lie 11.7 Å apart. There, at one mean-value k-point, away from Γ, VASP relaxed twelve defect structures with PBEsol, and then, with r²SCAN+rVV10, the best at each charge that the defect held. A relaxation stops, often at its first step in the second functional, once it is predicted to gain under 4 meV more in the first or 8 meV in the second, and that gain is counted. One that runs out of steps may have up to 50 meV left. The size correction (after Kumagai and Oba) uses a static permittivity of 12.8 to 12.9 by axis.", "The remaining notes are on the crystal's structure and ground state.", "The gap in r²SCAN+rVV10 is typically 20 to 30% too narrow, by our tests.", "With spin–orbit coupling a gap in r²SCAN+rVV10 is usually too narrow, so it needn't be nearer the real one than the gap without."], "caution": "Some of these results are doubtful; see the notes after them.", "structure": {"cell": {"a": 7.675, "b": 13.308, "c": 7.675, "beta": 109.31}, "sites": [["In", "4a", 0, 0.0856, 0], ["Al", "4a", 0.0003, 0.253, 0.5006], ["Al", "4a", 0.0006, 0.4171, 1.0001], ["Sb", "4a", 0.1111, 0.4177, 0.3686], ["Sb", "4a", 0.1311, 0.2583, 0.8701], ["Sb", "4a", 0.1344, 0.0909, 0.3869]], "relaxed_in": "r²SCAN+rVV10", "starting_structure": "a calculated one from the Alexandria database"}, "values": {"host_band_gap_eV": 1.62, "stable_charges": [1, 0, -1], "transition_levels": [{"charges": "+1/0", "above_valence_band_eV": 1.22, "below_conduction_band_eV": 0.4}, {"charges": "0/-1", "above_valence_band_eV": 1.43, "below_conduction_band_eV": 0.19}], "formation_energy_with_fermi_level_at_valence_band_top_eV": {"+1": -0.32, "0": 0.9, "-1": 2.33}, "formation_energy_with_fermi_level_in_mid_gap_eV": 0.49, "growth_for_these_energies": {"favours_the_defect": "most", "chemical_potentials_from_elements_at_0_K_eV": {"Sn": 0.0, "In": -0.41}, "in_equilibrium_with": ["elemental Sb", "elemental Sn", "solid AlSb from the Materials Project", "solid InAlSb₂ from Alexandria"]}, "unpaired_electrons": {"+1": 0, "0": 1, "-1": 0}, "capture_of_a_carrier": {"charge_before": 0, "captures": "hole", "zero_phonon_line_eV": 1.22, "relaxation_energy_eV": 0.13, "mean_phonon_energy_meV": 22, "huang_rhys_factor": 5.7, "classical_barrier_to_nonradiative_capture_eV": 2.38, "emission_peak_if_radiative_eV": 1.09, "emission_width_at_300_K_eV": 0.2}}, "ground_state": {"method": "r²SCAN+rVV10", "program": "our DFT code", "energy_above_hull_meV_per_atom": 1, "magnetic_order": "none"}, "notes_on_the_results": {"notes": ["Aligned by the mean electrostatic potential, HSE06's valence-band top lies 0.18 eV below r²SCAN+rVV10's, and its conduction-band bottom 0.12 eV above r²SCAN+rVV10's, whose gap is 1.32 eV with the supercell's settings. These values leave out spin–orbit coupling, which narrows the ground state's gap by 0.21 eV. Unless it is said below, a deep level stays put while those edges move, so its depth changes by that edge's shift.", "At a charge of +1, it has 4 Sb at 2.83 Å, where In had 4 Sb at 2.81 Å. At a charge of 0, with one unpaired electron and 71% of the atoms' spin on one Sn and three Sb, it has 4 Sb at 2.87 to 2.91 Å, where In had 4 Sb at 2.81 Å. At a charge of −1, it has 3 Sb at 2.87 Å and 3 Al at 3.25 to 3.29 Å, where In had 4 Sb at 2.81 Å (of which 1 Sb is now 3.98 Å away), and lies 1.7 Å off the site.", "These energies put the crystal 1 meV per atom above its competing phases of other formulas, which is within the functional's error, so it is taken as level with them, which narrows the chemical potentials' range or fixes them.", "At a charge of 0 the defect can capture a hole from the valence-band top, which frees 1.22 eV. The atoms then move, by 3.1 amu^½ Å in mass-weighted distance, and give 0.13 eV to phonons, so the emission peaks at 1.09 eV. By the forces that set off that motion, the phonons' mean energy is 22 meV, and so the Huang–Rhys factor is 5.7. That makes the band 0.12 eV wide at half its height in the cold, and 0.20 eV at 300 K. The two states' parabolas cross 2.4 eV up, which is the classical barrier to capture without light. Any error in HSE06's gap passes into these energies. Stiff modes rule the phonons' mean energy, so the Huang–Rhys factor is a lower bound. In our tests in GaN, this method's emission peaks were 0.15 to 0.9 eV too low.", "With the Fermi level less than 0.32 eV above the valence-band top its energy is below zero, so it would form until it had pushed the Fermi level back.", "The charge 0 is stable by only 0.11 eV, which is within this method's error, so it may not be stable at all. Only the nearest neighbours are listed, so longer bonds may be left out."]}, "run_times": {"this_property": ["Our DFT code, r²SCAN single point, 2 runs (12 atoms): 11 s (3×3×3 k-mesh) and 29 s (5×5×5 k-mesh) on 4 vCPUs (AMD EPYC).", "Our DFT code, r²SCAN single point with band energies (12 atoms, 3×3×3 k-mesh, bands at 72 k-points): 20 s on 16 vCPUs (AMD EPYC).", "Our DFT code, r²SCAN single point with band energies, 3 runs (12 atoms): from 13 s (3×3×3 k-mesh, bands at 8 k-points) to 20 s (4×4×4 k-mesh, bands at 4 k-points) on 4 vCPUs (AMD EPYC), summing to 53 s.", "Our DFT code, HSE06 single point with band energies (12 atoms, 36 k-points, bands at 2 k-points): 2.5 min on 16 vCPUs (AMD EPYC).", "Our DFT code, r²SCAN DFPT Γ-point phonons, permittivity and Born charges with their ground state (12 atoms, 4×4×4 k-mesh, 6×6×6 k-mesh for the density and further k-points of its own for the field's response): 7.3 min on 16 vCPUs (AMD EPYC).", "pydefect, finite-size charge corrections, 13 runs: 2 to 3 s each on 4 vCPUs (AMD EPYC), summing to 27 s.", "Its runs, timed or not, include those on the perfect crystal, and any on an element, but not those behind its hull of competing phases."]}}